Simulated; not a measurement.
{"formula": "C8H12MnN2O4S", "space_group": "Pmc2_1", "property": "band gap", "method": {"name": "HSE06, without phonons or spin–orbit coupling", "program": "dft", "known_error": "We have no test on such salts of divalent manganese, and in our tests on ten ionic halides without moments, to which it gave 4 to 6 eV, HSE06 was 1.1 to 2.6 eV narrower than the measured band gap."}, "notes": ["Whether the gap is direct is judged in the zone of the magnetic cell, which is twice as large as the crystal's primitive cell and folds its bands.", "Excitations within a partly filled d shell can absorb light far below this gap.", "The remaining notes are on the crystal's structure and ground state.", "r²SCAN+rVV10 can choose the wrong magnetic order, or give one to a crystal that really has none."], "values": {"band_gap_eV": 4.65, "gap_type": "direct", "least_direct_gap_eV": 4.65}, "structure": {"cell": {"a": 10.991, "b": 4.852, "c": 9.663}, "sites": [["N", "4c", 0.3374, 0.0652, 0], ["H", "2a", 0, 0.1215, 0.3566], ["H", "2a", 0, 0.3897, 0.7108], ["H", "4c", 0.1951, 0.4271, 0.1248], ["H", "4c", 0.2122, 0.1989, 0.4053], ["H", "4c", 0.2405, 0.111, 0.8181], ["H", "4c", 0.326, -0.0134, 0.6012], ["H", "4c", 0.3607, 0.2685, 0.0009], ["Mn", "2b", 0.5, 0.1445, 0.4194], ["C", "2a", 0, 0.0424, 0.9333], ["C", "2a", 0, 0.451, 0.1319], ["C", "4c", 0.1107, 0.143, 0.9818], ["C", "4c", 0.1102, 0.349, 0.0825], ["C", "4c", 0.2253, 0.0223, 0.9209], ["O", "2b", 0.5, 0.1188, 0.7422], ["O", "2b", 0.5, 0.4709, 0.5696], ["O", "4c", 0.3911, 0.4503, 0.2855], ["S", "2b", 0.5, 0.4218, 0.7218]], "relaxed_in": "r²SCAN+rVV10", "starting_structure": "a measured one from the Crystallography Open Database"}, "ground_state": {"method": "r²SCAN+rVV10", "program": "dft", "energy_above_hull_meV_per_atom": 146, "band_gap_eV": 2.98, "magnetic_order": "antiferromagnetic"}, "run_times": {"this_property": ["HSE06 single point with band energies (112 atoms, 6 k-points, bands at 5 k-points, spin-polarised): 4.2 min on 32 vCPUs (AMD EPYC)."]}}